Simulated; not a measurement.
{"formula": "BiAsO4", "space_group": "P2_1/c", "property": "point defect", "of": {"defect": "Mo on As's site"}, "method": {"name": "HSE06 supercell at one k-point, with the atoms held where r²SCAN left them after a search in PBEsol, and corrected for its size", "program": "VASP 6.6.1, with our DFT code for the band gap and the permittivities, and pydefect 0.10.1 for the correction"}, "notes": ["Charges from +1 to −3 were calculated, in a supercell of 72 atoms whose images lie 9.9 Å apart. There, at one mean-value k-point, away from Γ, VASP relaxed 22 defect structures with PBEsol, and then, with r²SCAN, the best at each charge that the defect held. A relaxation stops, often at its first step in the second functional, once it is predicted to gain under 4 meV more in the first or 8 meV in the second, and that gain is counted. One that runs out of steps may have up to 50 meV left. The size correction (after Kumagai and Oba) uses a static permittivity of 23 to 73 by axis.", "Where Mo has a partly filled d or f shell, its levels are less sure, since its structures and spins come from semilocal functionals, and a hybrid too can misplace such a shell.", "Only the nearest neighbours are listed, so longer bonds may be left out.", "The remaining notes are on the crystal's structure and ground state.", "With spin–orbit coupling a gap in r²SCAN is usually too narrow, so it needn't be nearer the real one than the gap without."], "caution": "Some of these results are doubtful; see the notes after them.", "structure": {"cell": {"a": 6.744, "b": 7.206, "c": 8.301, "beta": 126.66}, "sites": [["Bi", "4e", 0.1971, 0.1323, 0.2824], ["As", "4e", 0.3137, 0.6636, 0.202], ["O", "4e", 0.1347, 0.6433, 0.6124], ["O", "4e", 0.1629, 0.5035, 0.2372], ["O", "4e", 0.3599, 0.6018, 0.0267], ["O", "4e", 0.3878, 0.2076, 0.1084]], "relaxed_in": "r²SCAN", "starting_structure": "a measured one from the Crystallography Open Database"}, "values": {"host_band_gap_eV": 4.82, "stable_charges": [1, -1, -2, -3], "transition_levels": [{"charges": "+1/-1", "above_valence_band_eV": 3.3, "below_conduction_band_eV": 1.52}, {"charges": "-1/-2", "above_valence_band_eV": 3.69, "below_conduction_band_eV": 1.13}, {"charges": "-2/-3", "above_valence_band_eV": 4.3, "below_conduction_band_eV": 0.52}]}, "ground_state": {"method": "r²SCAN", "program": "our DFT code", "energy_above_hull_meV_per_atom": 0, "magnetic_order": "none"}, "notes_on_the_results": {"notes": ["VASP then ran HSE06 on six of the defect's structures and on the perfect cell, with the atoms held. Those are the states that were stable in r²SCAN or might become so, with any other spin that lay lowest in PBEsol but that neither of the two could hold, and the hybrid hasn't tested any other charge. The valence-band top is the perfect cell's highest level, moved by r²SCAN's step from its k-point to the true top, and the gap of 4.8 eV is HSE06's by our DFT code. These values leave out spin–orbit coupling, which narrows the ground state's gap by 0.48 eV.", "As the Fermi level rises through the gap, the defect's charge goes from +1 to −1, then −2, then −3. (+1/−1) lies 3.30 eV above the valence-band top and 1.52 eV below the conduction-band bottom. It takes more than one electron at once (negative U), and there the charge 0 lies 0.38 eV higher. (−1/−2) lies 3.69 eV above the valence-band top and 1.13 eV below the conduction-band bottom. (−2/−3) lies 4.30 eV above the valence-band top and 0.52 eV below the conduction-band bottom.", "Counting from the valence-band top, the study from r²SCAN's energies, in the same gap, has (+1/−1) at 3.21 eV; (−1/−2) at 3.84 eV; (−2/−3) at 3.92 eV.", "At a charge of +1, it has 4 O at 1.76 to 1.79 Å, where As had 4 O at 1.67 to 1.72 Å. At a charge of −1, it has 5 O at 1.77 to 1.96 Å, where As had 4 O at 1.67 to 1.72 Å, and lies 0.3 Å off the site, and one O atom has moved 1.1 Å towards the defect's site. At a charge of −2, with one unpaired electron and 81% of the atoms' spin on one Mo, it has 5 O at 1.78 to 2.01 Å, where As had 4 O at 1.67 to 1.72 Å, and one O atom has moved 1.2 Å towards the defect's site. At a charge of −3, it has 6 O at 1.77 to 2.10 Å, where As had 4 O at 1.67 to 1.72 Å, and 2 O atoms have moved 1.0 to 1.3 Å towards the defect's site.", "At a charge of +1, HSE06 leaves a force of 1.0 eV/Å, net of any in the perfect cell, on an atom, so that state might gain up to some tenths of an eV by relaxing.", "In the study in r²SCAN, the last electron at a charge of −2 and −3 is bound hardly more deeply, if at all, than one that traps itself in the perfect crystal, which gains 0.97 eV with its self-interaction avoided. So it may belong or pass to the host, and those charges may not be stable. In such a compound of Bi, HSE06's gap may be too wide as well as too narrow, and the levels' depths err with it.", "Another form of this crystal is 1 meV per atom lower, so this one may be unstable to a distortion that this supercell can't hold.", "The remaining notes are on the crystal's structure and ground state.", "Without spin–orbit coupling, a wide gap in r²SCAN of an oxide of Bi is typically within about 10% of the measured edge of absorption."], "on_the_method": {"known_error": "Twenty donors' levels were 0.13 eV from measured ones on average, but the eight deeper than 0.1 eV were 0.3 off and the worst 1.2."}}, "run_times": {"this_property": ["Our DFT code, r²SCAN single point (24 atoms, 36 k-points): 14 s on 4 vCPUs (AMD EPYC).", "Our DFT code, HSE06 single point with band energies (24 atoms, 20 k-points, bands at 5 k-points): 2.2 min on 16 vCPUs (AMD EPYC).", "Our DFT code, r²SCAN single point with band energies (24 atoms, 60 k-points, bands at 4 k-points): 23 s on 4 vCPUs (AMD EPYC).", "Our DFT code, r²SCAN DFPT Γ-point phonons, permittivity and Born charges with their ground state (24 atoms, 36 k-points, further k-points of its own for the field's response): 76 s on 16 vCPUs (AMD EPYC).", "pydefect, finite-size charge corrections, 36 runs: 2 to 5 s each on 4 vCPUs, summing to 92 s.", "Its runs, timed or not, include those on the perfect crystal, and the semilocal search for the defect's structures."]}}